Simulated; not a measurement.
{"formula": "CaAgSn2", "space_group": "Cmcm", "property": "Mössbauer parameters", "of": {"nucleus": "119Sn"}, "method": {"name": "r²SCAN", "program": "dft", "known_error": "In our tests its isomer shifts missed 27 measured ones by 0.12 mm/s on average, and its splittings were typically a quarter off, and too large for tin(II)."}, "notes": ["The parameters are for atoms at rest. Velocities are for the γ ray of 23.87 keV. The splitting has the sign of eQVzz, for the excited level's tabulated quadrupole moment Q of −132 mb (Stone, IAEA, INDC(NDS)-0833, 2021). A site's number counts its element's sites in the structure's order.", "The isomer shift is against CaSnO₃ or SnO₂, from the density at the nucleus by a straight line that is fitted to the measured shifts of 27 sites. How well it ranks similar crystals hasn't been tested.", "Spin–orbit coupling is left out, which can move the gradients at and beside Sn. In our tests it moved some heavy elements' by next to nothing, and Bi's in Bi₂Se₃ by over half.", "The remaining notes are on the crystal's structure and ground state.", "r²SCAN puts grey tin, the reference for Sn, about 0.1 eV per atom too far below white tin, the metal (against the real difference in Mehl et al., arXiv:2010.07168). So a metal's formation energy can be about 0.1 eV too high for each Sn atom, as our fit to measured intermetallics also finds, with a wide scatter. That changes its energy above the hull only where elemental Sn is a competing phase."], "values": {"sites": {"Sn1": {"isomer_shift_mm_per_s": 1.84, "quadrupole_splitting_mm_per_s": -0.66, "Vzz_1e21_V_per_m2": 7.87, "asymmetry": 0.16, "Vzz_axis": "along c"}, "Sn2": {"isomer_shift_mm_per_s": 2.2, "quadrupole_splitting_mm_per_s": 1.1, "Vzz_1e21_V_per_m2": -13.2, "asymmetry": 0.23, "Vzz_axis": "along b"}}, "mean_isomer_shift_mm_per_s": 2.02}, "structure": {"cell": {"a": 4.595, "b": 20.763, "c": 4.442}, "sites": [["Ca", "4c", 0, 0.1022, 0.25], ["Ag", "4c", 0, 0.3326, 0.25], ["Sn", "4c", 0, 0.4599, 0.25], ["Sn", "4c", 0, 0.7523, 0.25]], "relaxed_in": "r²SCAN", "starting_structure": "a calculated one from the Open Quantum Materials Database"}, "ground_state": {"method": "r²SCAN", "program": "dft", "energy_above_hull_meV_per_atom": 65, "magnetic_order": "none"}, "notes_on_the_results": {"notes": ["By Löwdin's projections, Sn1's valence shell holds 1.39 s and 3.14 p electrons, of which the p orbital along the axis of Vzz holds 0.89 electrons, and the two across it 1.12 each on average; Sn2's valence shell holds 1.56 s and 2.97 p electrons, of which the p orbital along the axis of Vzz holds 1.22 electrons, and the two across it 0.88 each on average. These counts move charge from anions to cations, so they compare only between sites with like neighbours, and to about 0.03 electron. In our tests such counts followed large changes of a gradient, but not always those of about 10%. In a few test crystals an s electron was worth about +3.6 mm/s of shift, and a p electron −0.4."]}, "run_times": {"this_property": ["r²SCAN single point with electric field gradients, 2 runs (8 atoms): 8 s (896 k-points) and 41 s (2,016 k-points) on 16 vCPUs.", "r²SCAN single point (8 atoms, 432 k-points): 44 s on 4 vCPUs (Intel Xeon).", "Together these used 16 vCPU-minutes."]}}